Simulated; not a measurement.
{"formula": "InCrSeF2", "space_group": "P4/mmm", "property": "magnetic ground state among collinear orders", "method": {"name": "r²SCAN", "program": "dft", "known_error": "On oxides and halides that come out as metals without a U in our tests, it told rightly whether a magnet has a net moment or is an antiferromagnet in 25 of 44, and gave moments to 32 of 38 that have no magnetic order. Its competing phases and elements may have used any of our builds. Put on one zero, their energies agreed within 0.13 meV per atom in nine of ten, but about one magnetic run in fifty ended in another state."}, "notes": ["The moments are spins alone, and a site's is that within a sphere whose radius is about 0.4 of its atom's shortest bond.", "The polarisation is averaged over about 0.1 eV.", "Moments that are too large can reverse the polarisation's sign, as they do in iron.", "In our tests r²SCAN made most magnetic metals' net moments too large, a few by over half. A weak moment can be several times too large, and even a large one may not be real.", "Without a U, r²SCAN can turn an insulating oxide or halide with moments into a metal."], "caution": "Some of these results are doubtful; see the notes after them.", "structure": {"cell": {"a": 4.016, "c": 5.492}, "sites": [["In", "1a", 0, 0, 0], ["Cr", "1d", 0.5, 0.5, 0.5], ["Se", "1c", 0.5, 0.5, 0], ["F", "2e", 0, 0.5, 0.5]], "relaxed_in": "r²SCAN", "starting_structure": "a calculated one from the Alexandria database"}, "values": {"magnetic_order": "ferromagnetic", "kind_of_order_is_decided_in_this_method": true, "net_moment_μB_per_formula_unit": 3.71, "magnetisation_T": 0.49, "site_moments_μB": {"Cr": 2.98}, "spin_polarisation_at_fermi_level_percent": 52, "list_of_orders": [{"order": "parallel spins", "energy_meV_per_magnetic_atom": 0}, {"order": "spins opposed in half of the Cr–Cr pairs at 4.01 Å, none at 5.52 Å and all at 5.67 Å", "energy_meV_per_magnetic_atom": 9.3}, {"order": "spins opposed in half of the Cr–Cr pairs at 4.01 Å, none at 5.52 Å and half at 5.67 Å", "energy_meV_per_magnetic_atom": 16.6}, {"order": "spins opposed in all of the Cr–Cr pairs at 4.01 Å, none at 5.52 Å and none at 5.67 Å", "energy_meV_per_magnetic_atom": 39}, {"order": "spins opposed in all of the Cr–Cr pairs at 4.01 Å, all at 5.52 Å and none at 5.67 Å", "energy_meV_per_magnetic_atom": 105}]}, "ground_state": {"method": "r²SCAN", "program": "dft", "energy_above_hull_meV_per_atom": 157}, "notes_on_the_results": {"notes": ["By their coarse meshes of k-points, the list's energies can be several meV off.", "The pairs that Se or F bridges at over 140° are Cr–F–Cr at 4.02 Å (180°); and Cr–Se–Cr at 5.49 Å (180°).", "This is the lowest state found from eight collinear starts. The list's distances and energies, per Cr, are from rougher runs with fewer k-points, on the structure relaxed from parallel spins. With the two compared states relaxed and with the full k-points, the best other state lies 7.1 meV per Cr higher. The list leaves out further states, from +74 up."]}}